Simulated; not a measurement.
{"formula": "NaCl", "space_group": "Fm-3m", "property": "the bulk modulus, at the volume where the RPA's energy is least", "method": {"name": "a repeat of the RPA on the bulk modulus, starting from the crystal as relaxed in r²SCAN", "program": "our DFT code", "as_run": ["Only the RPA's energies were repeated. The cells and the curve's shape are the same in both results."], "by_quantity": ["bulk modulus: RPA"], "the_first_calculation_in_general": "Exact exchange plus correlation in the random-phase approximation (RPA), on r²SCAN's orbitals, at five volumes, without vibrations. The ground state's own method gives the curve's shape. Against measurements listed by Goldzak et al. (2022) and Levämäki et al. (2014), it missed on average by 2% for seven simple insulators, 4% for ten nonmagnetic transition metals and 7% for five soft metals. r²SCAN missed by 3, 8 and 6%. VASP gives the exchange and correlation energies, or our DFT code for a soft metal, and in a check the other repeats them. Our own scripts choose the cells, combine and extrapolate the runs, and fit the curve.", "caveats": ["The error is judged from the energies' scatter and their changes with the settings, and from the error of the volume, on which a modulus depends steeply. It leaves out the RPA's own error."]}, "notes": ["Our DFT code calculated the energy by the RPA, with exact exchange, on r²SCAN's orbitals, at 18.03, 19.93, 22.02, 24.34 and 26.90 Å³ per atom.", "The error is judged from the energies' scatter and their changes with the settings, and from the error of the volume, on which a modulus depends steeply. It leaves out the RPA's own error. The calculations went as far as 125 k-points.", "Only the RPA's energies were repeated. The cells and the curve's shape are the same in both results."], "values": {"bulk_modulus_by_the_RPA_in_GPa": 28}, "structure": {"cell": {"a": 5.606}, "sites": [["Na", "4a", 0, 0, 0], ["Cl", "4b", 0.5, 0.5, 0.5]], "relaxed_in": "r²SCAN", "starting_structure": "a measured one from the Crystallography Open Database"}, "notes_on_the_results": {"notes": ["Bulk modulus by the RPA: 28 ± 2 GPa, at zero pressure and without vibrations. That is at 21.70 Å³ per atom, where its energy is least.", "From the same cells r²SCAN gives 28 GPa, at its own 22.02 Å³ per atom, and 30 at the RPA's volume.", "At those volumes the RPA's energy lies 77, 14, 0, 22 and 73 meV per atom above the lowest of them, and r²SCAN's figures are 92, 21, 0, 17 and 63.", "r²SCAN's curve is scaled and tilted to fit the RPA's energies, which scatter about it by 0.5 meV per atom. The symmetry is kept, so nothing here tests whether the crystal is stable."], "on_the_method": {"uncertainty_of_the_calculation": {"bulk modulus": "1.6 GPa"}}}, "run_times": {"this_calculation": ["Our DFT code, r²SCAN single point, 5 runs (2 atoms, 8×8×8 k-mesh, 1,100 eV cutoff): 4 to 5 s each on 4 vCPUs (Intel Xeon), summing to 21 s.", "Our DFT code, RPA@r²SCAN total energy with its ground state, 5 runs (2 atoms, 3×3×3 k-mesh, 400 eV response cutoff): from 11 s (283 empty bands) to 33 s (346 empty bands) on 16 vCPUs, summing to 1.8 min.", "Our DFT code, RPA@r²SCAN total energy at reduced cutoffs with its ground state, 10 runs (2 atoms, 200 eV response cutoff): from 7 s (3×3×3 k-mesh, 100 empty bands) to 11 min (5×5×5 k-mesh, 90 empty bands) on 16 vCPUs, summing to 21 min.", "Together these used 6.1 vCPU-hours."]}}